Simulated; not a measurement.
{"formula": "Rb4Pb9", "space_group": "P2_1/m", "property": "spin–orbit splittings at the band edges", "method": {"name": "r²SCAN with spin–orbit coupling", "program": "dft", "known_error": "In our tests on 11 semiconductors with no atom heavier than tellurium, r²SCAN's split-off energies were typically 5% under the measured ones (in Carrier and Wei, arXiv:cond-mat/0403409), while its gaps are usually too narrow, and its spin splittings have had only one test against measurement (Sakano et al., arXiv:1205.3005)."}, "notes": ["The bands, and so the gap, were made self-consistent with spin–orbit coupling, with no atom moved.", "The crystal has an inversion, which with time reversal keeps every level twofold, so no band's spins are split.", "Coordinates of k are in the reciprocal axes of the conventional cell.", "The remaining notes are on the crystal's structure and ground state.", "Without spin–orbit coupling, the gap in r²SCAN of a compound of Pb, Bi or Po can be far wider than the real one, as it is in PbTe and Bi₂Te₃."], "caution": "The crystal's structure or ground state is in some doubt; see the notes after the results.", "structure": {"cell": {"a": 9.954, "b": 13.725, "c": 16.587, "beta": 102.84}, "sites": [["Rb", "2e", 0.1279, 0.25, 0.2049], ["Rb", "2e", 0.2619, 0.25, 0.5666], ["Rb", "4f", 0.0509, -0.0018, 0.3661], ["Rb", "4f", 0.3244, 0.5992, 0.9059], ["Rb", "4f", 0.378, 0.5735, 0.2159], ["Pb", "2e", 0.4392, 0.25, 0.9243], ["Pb", "2e", 0.5164, 0.25, 0.2505], ["Pb", "2e", 0.8326, 0.25, 0.3144], ["Pb", "2e", 0.8612, 0.25, 0.5048], ["Pb", "2e", 0.9526, 0.25, 0.9713], ["Pb", "2e", 0.948, 0.25, 0.7599], ["Pb", "4f", 0.0101, 0.065, 0.8773], ["Pb", "4f", 0.237, 0.1369, 0.7848], ["Pb", "4f", 0.2498, 0.136, 0.0211], ["Pb", "4f", 0.3076, 0.5702, 0.6209], ["Pb", "4f", 0.3923, 0.1333, 0.3799], ["Pb", "4f", 0.3883, 0.6345, 0.4545]], "relaxed_in": "r²SCAN", "starting_structure": "a measured one from the Crystallography Open Database"}, "values": {"r²SCAN_gap_without_the_coupling_eV": 0.56, "r²SCAN_gap_with_the_coupling_eV": 0.62, "valence_top_at": "zone-boundary point k = (0.5, 0, −0.5)", "conduction_bottom_at": "near k = (0.27, 0, 0.1)", "valence_spin_splitting_meV": 0, "valence_spin_splitting_coefficient_α_eV_Å": 0, "conduction_spin_splitting_meV": 0, "conduction_spin_splitting_coefficient_α_eV_Å": 0}, "ground_state": {"method": "r²SCAN", "program": "dft", "energy_above_hull_meV_per_atom": 0, "magnetic_order": "none"}, "notes_on_the_results": {"notes": ["Without the coupling, neither edge is a threefold level that lies clear of the other bands, so no split-off energy is given.", "The remaining notes are on the crystal's structure and ground state.", "Its volume ends 6% larger than in the measured structure from which it began, which is beyond the usual error.", "The ground state's band edges weren't searched for again with spin–orbit coupling, so its gap with that may be too wide."]}, "run_times": {"this_property": ["r²SCAN+SOC single point with band energies (52 atoms, 12 k-points, with a search for the band edges over many further k-points): 4.5 min on 16 vCPUs (Intel Xeon)."]}}